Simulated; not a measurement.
{"formula": "SrPbS2", "space_group": "P4/mmm", "property": "relaxed structure and formation energy", "method": {"name": "r²SCAN+rVV10", "program": "dft"}, "notes": ["A learned potential took the relaxation's first steps, and DFT finished it. No distortion of lower symmetry was looked for, except any that an order of spins or orbitals brings, so the crystal may be unstable against one.", "The values with spin–orbit coupling rest on a further run, with no atom moved. All the others leave it out. In our tests on four compounds of Pb, formation energies lay 0.12 eV per atom below measured enthalpies on average without the coupling, and 0.03 below with it.", "The hull is built from a list of measured and predicted phases of these elements, in the same method. Most of those were relaxed by a learned potential and then loosely by DFT, which in a few left the potential's cell as it was.", "Without spin–orbit coupling, which lowers free atoms of Tl, Pb, Bi and Po, the cohesive energy is too high.", "A label such as S1 counts that element's sites, in the structure's order.", "The formation energy is relative to fcc Sr (ferromagnetic in r²SCAN+rVV10, unlike the real metal; the moments lower that metal by about 8 meV per Sr atom), fcc Pb and orthorhombic S₈.", "Without spin–orbit coupling, the gap in r²SCAN+rVV10 of a compound of Pb, Bi or Po can be far wider than the real one, as it is in PbTe and Bi₂Te₃.", "With spin–orbit coupling a gap in r²SCAN+rVV10 is usually too narrow, so it needn't be nearer the real one than the gap without."], "caution": "Some of these results are doubtful; see the notes after them.", "values": {"formation_energy_eV_per_atom": -1.591, "energy_above_hull_meV_per_atom": 0, "cohesive_energy_eV_per_atom": 4.39, "band_gap_eV": 1.13, "gap_is_direct": true, "least_direct_gap_eV": 1.13, "density_g_per_cm3": 5.58, "volume_Å3_per_atom": 26.69, "magnetic_order": "none", "formation_energy_with_spin_orbit_eV_per_atom": -1.529, "band_gap_with_spin_orbit_eV": 0.41, "least_direct_gap_with_spin_orbit_eV": 0.41, "dimensions_of_bonding": 3, "is_polar": false, "nearest_neighbours_Å": {"Pb–S": 2.99, "Sr–S": 2.99}, "neighbours": {"Sr": "6 S at 2.99 Å [SrS₆ octahedron]", "Pb": "6 S at 2.99 Å [PbS₆ octahedron]", "S1": "2 Sr at 2.99 Å and 4 Pb at 2.99 Å", "S2": "2 Pb at 2.99 Å and 4 Sr at 2.99 Å"}, "lowest_mixture_of_other_formulas": [{"formula": "Sr3PbS4", "space_group": "Pm-3m", "share_of_atoms": 0.667, "formation_energy_eV_per_atom": -2.042, "structure_is_from": "our own calculations"}, {"formula": "PbS", "space_group": "Fm-3m", "share_of_atoms": 0.333, "formation_energy_eV_per_atom": -0.671, "structure_is_from": "the Materials Project"}], "energy_above_that_mixture_meV_per_atom": -6}, "structure": {"cell": {"a": 4.228, "c": 5.974}, "sites": [["Sr", "1a", 0, 0, 0], ["Pb", "1d", 0.5, 0.5, 0.5], ["S", "1b", 0, 0, 0.5], ["S", "1c", 0.5, 0.5, 0]], "relaxed_in": "r²SCAN+rVV10", "before_relaxation": {"source": "a calculated one from the Open Quantum Materials Database", "space_group": "P4/mmm", "cell": {"a": 4.257, "c": 6.014}, "sites": [["Sr", "1a", 0, 0, 0], ["Pb", "1d", 0.5, 0.5, 0.5], ["S", "1b", 0, 0, 0.5], ["S", "1c", 0.5, 0.5, 0]]}}, "notes_on_the_results": {"notes": ["Through its 6 S, Sr shares edges with 4 Sr and 8 Pb, and corners with 6 Sr (Sr–S–Sr 180°). Through its 6 S, Pb shares edges with 8 Sr and 4 Pb, and corners with 6 Pb (Pb–S–Pb 180°).", "Learned potentials relaxed some other structures of this formula and put them higher, and DFT didn't calculate them, so one may still be lower. The nearest is in space group R-3m, and is estimated to lie about 25 meV per atom higher.", "The relaxed crystal is itself among the listed phases, one from OQMD.", "No moments survive from a start with parallel spins.", "The band gap is direct, at R."], "on_the_method": {"known_error": "On compounds with a large volume per atom in our tests, it missed measured formation enthalpies by 0.06 eV per atom and volumes by 1.7% on average. Its competing phases and elements may have used any of our builds. Put on one zero, their energies agreed within 0.13 meV per atom in nine of ten, but about one magnetic run in fifty ended in another state."}}, "run_times": {"relaxation_and_ground_state": ["The learned potential PET-MAD, first guess at the structure, which DFT may not use (4 atoms): 15 s on 4 vCPUs (Intel Xeon).", "r²SCAN+rVV10 single point, 2 runs (4 atoms): 3 s (96 k-points, spin-polarised) and 5 s (64 k-points) on 4 vCPUs (AMD EPYC).", "r²SCAN+rVV10 relaxation, 2 runs (4 atoms): 4 s (96 k-points, 5 steps) and 12 s (392 k-points, 4 steps) on 4 vCPUs (AMD EPYC).", "r²SCAN+rVV10 single point with band energies, 2 runs (4 atoms, 96 k-points): 3 s (bands at 20 k-points) and 5 s (bands at 79 k-points) on 4 vCPUs (AMD EPYC).", "r²SCAN+rVV10+SOC single point with band energies (4 atoms, 64 k-points, bands at 9 k-points): 8 s on 4 vCPUs (AMD EPYC).", "r²SCAN+rVV10+SOC single point with band energies (4 atoms, 64 k-points, with a search for the band edges over many further k-points): 4 s on 16 vCPUs (Intel Xeon).", "Together these used 4.7 vCPU-minutes."]}}